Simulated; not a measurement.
{"formula": "Na2InAlF6", "space_group": "R3", "property": "electric field gradients and quadrupole couplings", "method": {"name": "r²SCAN", "program": "dft", "known_error": "In our tests on 74 crystals, 83 quadrupole couplings of various elements lay typically 10% from the measured ones, and within 25% four times in five, though small ones can be far off."}, "notes": ["The gradients are for atoms at rest. Vzz is the tensor's principal value of largest size. A coupling is the size of eQVzz/h, for the isotope's tabulated quadrupole moment Q (Stone, IAEA, INDC(NDS)-0833, 2021). A site's number counts its element's sites in the structure's order.", "Spin–orbit coupling is left out, which can move the gradients at and beside In. In our tests it moved some heavy elements' by next to nothing, and Bi's in Bi₂Se₃ by over half.", "The remaining notes are on the crystal's structure and ground state.", "The gap of a halide in r²SCAN is typically 25 to 35% too narrow, by our tests."], "structure": {"cell": {"a": 5.586, "c": 15.927}, "sites": [["Na", "3a", 0, 0, 0], ["Na", "3a", 0, 0, 0.4645], ["In", "3a", 0, 0, 0.2092], ["Al", "3a", 0, 0, 0.663], ["F", "9b", 0.0556, 0.7725, 0.5913], ["F", "9b", 0.082, 0.3751, 0.3884]], "relaxed_in": "r²SCAN", "starting_structure": "a calculated one from the Alexandria database"}, "values": {"sites": {"Na1": {"Vzz_1e21_V_per_m2": 0.65, "asymmetry": 0.0, "isotope": "23Na", "quadrupole_coupling_size_MHz": 1.64, "highest_NQR_line_MHz": 0.822}, "Na2": {"Vzz_1e21_V_per_m2": -0.37, "asymmetry": 0.0, "isotope": "23Na", "quadrupole_coupling_size_MHz": 0.928, "highest_NQR_line_MHz": 0.464}, "In": {"Vzz_1e21_V_per_m2": 2.94, "asymmetry": 0.0, "isotope": "115In", "quadrupole_coupling_size_MHz": 54.8, "highest_NQR_line_MHz": 9.13}, "Al": {"Vzz_1e21_V_per_m2": 0.25, "asymmetry": 0.0, "Vzz_axis": "along c", "isotope": "27Al", "quadrupole_coupling_size_MHz": 0.877, "highest_NQR_line_MHz": 0.263}, "F1": {"Vzz_1e21_V_per_m2": 4.91, "asymmetry": 0.17}, "F2": {"Vzz_1e21_V_per_m2": 6.31, "asymmetry": 0.17}}}, "ground_state": {"method": "r²SCAN", "program": "dft", "energy_above_hull_meV_per_atom": 72, "magnetic_order": "none"}, "notes_on_the_results": {"notes": ["By Löwdin's projections, Al's p orbital along the axis of Vzz holds 0.38 electrons, and the two across it 0.38 each on average. These counts move charge from anions to cations, so they compare only between sites with like neighbours, and to about 0.03 electron. In our tests an imbalance of under 0.2 electron followed the gradient poorly."]}, "run_times": {"this_property": ["r²SCAN single point with electric field gradients (10 atoms, 320 k-points): 21 s on 4 vCPUs (Intel Xeon).", "r²SCAN single point (10 atoms, 320 k-points): 24 s on 4 vCPUs (Intel Xeon).", "Together these used 3.0 vCPU-minutes."]}}